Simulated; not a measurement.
{"step": "SiIN(C(CH3)(NCH3))(CH3)* → SiN(C(CH3)(NCH3))(CH3)* + I*", "face": "δ-Ni₂Si(100)", "about": "Part of a network of reactions for the thermal atomic layer deposition of Ni2Si on itself. The slab was cut from the crystal at rev-vdW-DF2's lattice (a = 5.016, b = 3.715, c = 7.040 Å), and is 6.9 Å thick, with its lowest 44% of atoms held and Ni outermost. In rev-vdW-DF2 it had the lowest surface energy, by only 1 to 3%, of 57 endings of 9 low-index faces that aren't polar, each in its smallest cell, at chemical potentials midway between those of the film's equilibria with its two neighbouring solids. In rev-vdW-DF2's tests of this slab with Cl, CO and an adatom, a finer k-mesh than the energies' moved an energy of adsorption by up to 0.007 eV (0.5%), a wider cell (where the site was the same) by 0.009 eV (0.7%), and more held layers by 0.07 eV (5.0%), where the percentages are of those energies' mean size. The film is taken to be this form of the crystal, though it may grow in another, or be amorphous.", "method": "Plane-wave PAW DFT in our DFT code. rev-vdW-DF2 made the structures and vibrations, from starts that learned potentials proposed, and r²SCAN+rVV10, optB88-vdW and RPBE are single points on those structures. optB88-vdW is close kin to rev-vdW-DF2, so their agreement shows little, and RPBE has no dispersion, so it binds large fragments too weakly. A star marks what is adsorbed. Each fragment is alone in its cell on a clean face, where a film that grows is crowded and rough. Energies are electronic, with no zero-point energy unless they say so. The slab is Ni48Si24, with its lowest 32 atoms held, in a cell of 1.05 nm² by 25 Å, with a dipole correction. Its k-mesh is 2×2 shifted for structures and 3×3 for energies, which are extrapolated from a Gaussian smearing of 0.2 eV. Each energy had a search for lower electronic states. rev-vdW-DF2's also tested for a magnet, and the other methods have spin only where it found one. Wavenumbers are with the slab held still, so by the reduced mass the stretch of a bond to one of its atoms is too low, by up to about half where that atom is much the lighter. Reactants and products are each at their lowest found, and apart, from runs that aren't among those timed here. Atoms count as bonded within 1.22 times the sum of their covalent radii plus 0.1 Å, and hollows of different stacking aren't told apart.", "search": "The learned potential PET-MAD began 18 scans and 40 guesses with the bonds half made, and refined the lowest, which it also tried at 24 other places. Another learned potential climbed from 32 copies of the lowest tops. DFT tried 2 of the lowest paths, and a lower one may exist. Moves between sites and conformers are taken to be faster than the step. One calculator jumped between all these structures, which is the likely cause of any warning on its trajectory's energy.", "known_errors": ["Against 15 barriers of small molecules on Ru, Rh, Ir and NiAl, derived from measurements (three are those of functionals that match molecular beams, one of them RPBE), the mean absolute error was 0.41 eV (46% of the mean size) in rev-vdW-DF2, 0.50 (55%) in r²SCAN+rVV10, 0.35 (39%) in optB88-vdW and 0.16 (18%) in RPBE. On average rev-vdW-DF2 put the 7 from the gas 0.56 eV (77%) too low, the 5 splittings on the surface 0.29 eV (31%) too low and the 3 recombinations 0.28 eV (22%) too high. In rev-vdW-DF2, 29 differences between them of over 0.2 eV (0.87 on average) were 58% off, and 86% had the right sign. So rev-vdW-DF2 missed our pass mark (0.2 eV and 25%, with differences under 50% off and 85% right in sign). RPBE met it. Trends between faces are barely tested. No measured case had a halogen, a precursor or a large ligand, or was on Mo or a silicide.", "A random 162 steps were searched again on PET-MAD alone, about three times as hard and from another seed. In rev-vdW-DF2 its top was over 0.1 eV lower (about 14% of a typical barrier) in 24, and that much higher in 11. Only 10 of the lower ones were converged saddles that lead to the products, and those were at most 0.5 eV lower.", "As a test of the program alone, VASP made r²SCAN+rVV10 single points on the same structures for 1099 steps of smaller fragments without spin. Its barriers differed from our DFT code's by a mean 0.004 eV (0.6% of their mean size), and by at most 0.03."], "outcome": "The top is a saddle that was converged on DFT's forces, with a negative curvature along its mode. DFT relaxations from its two sides gave the structures before and after it. Those could stop at 0.05 eV/Å, so either may be a shelf and no true minimum.", "top_above_the_reactants_eV": {"rev-vdW-DF2": 0.05, "r²SCAN+rVV10": 0.06, "optB88-vdW": 0.04, "RPBE": 0.02, "range": "0.04 eV, of values near zero (0.02 eV without RPBE)"}, "reaction_energy_eV": {"rev-vdW-DF2": -0.56, "r²SCAN+rVV10": -0.52, "optB88-vdW": -0.54, "RPBE": -0.93, "range": "0.41 eV, 64% of their mean size (0.04 eV without RPBE)", "signs": "agree"}, "rates": {"about": "By transition-state theory, at kT/h over the highest in free energy of the top and the two sides, with no tunnelling, diffusion or count of equivalent paths. Where two fragments meet, a constant is per site, and is to be multiplied by both coverages. The adsorbate's atoms vibrate harmonically on a rigid slab, with imaginary modes and those under 50 cm⁻¹ raised to that, which understates the entropy of what is loosely bound.", "°C": [200, 300, 400], "forward": {"rev-vdW-DF2_zero_point_change_to_the_top_eV": -0.01, "rev-vdW-DF2_prefactor_over_the_top_at_300_°C_per_s": "1.3e+12", "log10_rate_constant_per_s": {"rev-vdW-DF2": [11.6, 11.7, 11.8], "r²SCAN+rVV10": [11.5, 11.6, 11.7], "optB88-vdW": [11.7, 11.8, 11.9], "RPBE": [12.0, 12.0, 12.1], "range": [0.5, 0.4, 0.4], "range_without_RPBE": [0.2, 0.2, 0.2]}}, "backward": {"rev-vdW-DF2_zero_point_change_to_the_top_eV": -0.01, "rev-vdW-DF2_prefactor_over_the_top_at_300_°C_per_s": "8.6e+11", "log10_rate_constant_per_s": {"rev-vdW-DF2": [5.5, 6.6, 7.4], "r²SCAN+rVV10": [5.8, 6.9, 7.6], "optB88-vdW": [5.8, 6.9, 7.6], "RPBE": [1.9, 3.7, 4.9], "range": [3.9, 3.2, 2.7], "range_without_RPBE": [0.3, 0.3, 0.2]}}}, "in_rev-vdW-DF2": {"apart": {"SiIN(C(CH3)(NCH3))(CH3)*": "N to 1 Ni; Si to 3 Ni and 1 Si; I to 2 Ni", "SiN(C(CH3)(NCH3))(CH3)*": "N to 1 Ni; Si to 4 Ni and 1 Si", "I*": "I to 2 Ni"}, "along_the_path": {"before": {"eV_against_the_top_on_the_structures_mesh": -0.01, "parting_Si16–I17_Å": 2.98, "bonded": "N to 1 Ni; Si to 3 Ni and 1 Si; I to 1 Ni"}, "top": {"eV_against_the_top_on_the_structures_mesh": 0.0, "parting_Si16–I17_Å": 3.45, "bonded": "N to 1 Ni; Si to 3 Ni and 1 Si; I to 1 Ni"}, "after": {"eV_against_the_top_on_the_structures_mesh": -0.09, "parting_Si16–I17_Å": 4.72, "bonded": "N to 1 Ni; Si to 3 Ni and 1 Si; I to 1 Ni and 1 Si"}}, "at_the_top": {"bonds_to_the_slab_Å": {"N5–Ni(s)": [1.95], "Si16–Ni(s)": [2.14, 2.23, 2.47], "Si16–Si(s)": [2.74], "I17–Ni(s)": [2.53]}, "own_bonds_Å": {"C1–N5": 1.46, "N5–C6": 1.32, "C6–C7": 1.5, "C6–N11": 1.37, "N11–C12": 1.46, "N11–Si16": 1.79}, "bader_charge_e": 0.19, "bader_charges_e": {"C1": 0.33, "N5": -1.11, "C6": 1.02, "C7": 0.02, "N11": -1.43, "C12": 0.33, "Si16": 1.15, "I17": -0.35}, "work_function_eV": {"clean": 4.95, "with_it": 3.88}, "d_band_centre_of_the_bonded_atoms_when_clean_eV": -1.55, "largest_move_of_a_slab_atom_Å": 0.39, "wavenumbers_cm-1": "8i 27 42 73 89 101 109 121 143 185 192 197 226 244 303 326 354 408 481 540 561 669 827 955 1008 1032 1074 1097 1107 1139 1186 1335 1350 1367 1395 1416 1417 1426 1442 1450 1463 1549 2726 2924 2955 2964 2986 3006 3014 3017 3072", "structure_Å": "C1 0.00 0.00 2.44; H2 -0.36 -0.07 3.48; H3 0.70 0.84 2.39; H4 -0.88 0.22 1.78; N5 0.68 -1.20 1.98; C6 0.73 -2.28 2.73; C7 -0.15 -2.54 3.91; H8 -1.02 -1.88 3.92; H9 0.40 -2.42 4.86; H10 -0.51 -3.58 3.88; N11 1.65 -3.24 2.38; C12 1.73 -4.53 3.06; H13 0.85 -5.15 2.83; H14 2.61 -5.06 2.68; H15 1.83 -4.42 4.15; Si16 2.79 -2.77 1.09; I17 3.88 0.32 2.17; Ni(s) 1.54 -1.14 0.23; Ni(s) 2.36 -3.04 -1.32; Si(s) 3.99 -1.42 -0.97; Ni(s) 4.40 -3.68 0.01; Ni(s) 3.44 0.70 -0.30"}}, "doubts": ["Some of these results are doubtful; see the notes after them."], "notes_on_the_results": {"doubts": ["SiN(C(CH3)(NCH3))(CH3)* moves an atom of the slab by 0.8 Å, so it doesn't simply lie on the face as that was cut."]}, "run_times": ["a search for a fragment's poses with the learned potential PET-MAD (89 atoms): 966 s on 16 vCPUs (AMD EPYC).", "a search for a step's saddles with the learned potential PET-MAD (89 atoms): 980 s on 16 vCPUs (Intel Xeon).", "rev-vdW-DF2 search for a saddle and its ends in our DFT code, with the learned potential PET-MAD choosing the steps (89 atoms): 973 s on 16 vCPUs (Intel Xeon).", "rev-vdW-DF2 relaxation of a slab in our DFT code (72 atoms): 23 s on 16 vCPUs (AMD EPYC).", "rev-vdW-DF2 single point on a slab in our DFT code, with a search for lower electronic states, 3 runs (72 to 89 atoms): 17 to 462 s each on 16 vCPUs (AMD EPYC, Intel Xeon).", "r²SCAN+rVV10 single point on a slab in our DFT code, with a search for lower electronic states, 2 runs (72 to 89 atoms): 100 to 352 s each on 16 vCPUs (AMD EPYC, Intel Xeon).", "optB88-vdW single point on a slab in our DFT code, with a search for lower electronic states, 2 runs (72 to 89 atoms): 37 to 90 s each on 16 vCPUs (AMD EPYC, Intel Xeon).", "RPBE single point on a slab in our DFT code, with a search for lower electronic states, 2 runs (72 to 89 atoms): 30 to 42 s each on 16 vCPUs (AMD EPYC).", "searches for saddles and their ends with a learned potential, and not DFT (89 atoms): 42 s on one shared H100.", "rev-vdW-DF2 force constants of an adsorbate by finite differences in our DFT code, 3 runs (89 atoms): 525 to 1,810 s each on 16 vCPUs (AMD EPYC, Intel Xeon)."]}